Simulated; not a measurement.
{"formula": "Li2(OH)At", "space_group": "Pnma", "property": "effective masses", "method": {"name": "r²SCAN without spin–orbit coupling or phonons, as the bare bands' conductivity masses, averaged over each edge's carriers at 300 K", "program": "The DFT code and BoltzTraP2 26.3.1", "known_error": "Without spin–orbit coupling, masses in compounds of Tl, Pb, Bi, Po or At can be far off, and in our tests on two lead chalcogenides were about four times the measured ones or more."}, "notes": ["A carrier's mass is the harmonic mean over directions.", "The distance to the next band is the least at one k-point, among the states within 0.1 eV of the edge.", "Spin–orbit coupling on its heavy atoms can change the masses markedly.", "Coordinates of k are in the reciprocal axes of the conventional cell.", "The remaining notes are on the crystal's structure and ground state.", "Nearly all the compounds of At from which the hull is built are copies of like elements' compounds, so a missing competing phase is likelier than usual.", "Spin–orbit coupling, left out unless a result names it, is strong in At. In our r²SCAN tests it raised four astatides' formation energies by 0.2 eV per At atom, lowered KAtF₄'s by as much, and narrowed the astatides' gaps by up to 0.9 eV.", "The gap in r²SCAN is typically 20 to 30% too narrow, by our tests.", "With spin–orbit coupling a gap in r²SCAN is usually too narrow, so it needn't be nearer the real one than the gap without."], "caution": "Some of these results are doubtful; see the notes after them.", "structure": {"cell": {"a": 10.522, "b": 5.583, "c": 6.885}, "sites": [["Li", "8d", 0.1077, 0.0008, 0.0586], ["O", "4c", 0.4809, 0.25, 0.4223], ["H", "4c", 0.4511, 0.25, 0.2892], ["At", "4c", 0.3315, 0.25, 0.92]], "relaxed_in": "r²SCAN", "starting_structure": "a guess, made by putting other elements into another crystal's structure, with its cell estimated from like compounds, by learned potentials and a fit to DFT's volumes"}, "values": {"electron_mass_mₑ": 0.35, "electron_masses_by_direction_mₑ": {"along b": 0.33, "along c": 0.34, "along a": 0.37}, "electron_density_of_states_mass_mₑ": 0.34, "effective_density_of_conduction_states_at_300_K_per_cm3": 5e+18, "conduction_bottom_at": "Γ", "distance_to_the_next_conduction_band_eV": 1.15, "hole_mass_mₑ": 2.6, "hole_masses_by_direction_mₑ": {"along c": 2.2, "along a": 2.8, "along b": 3.1}, "hole_density_of_states_mass_mₑ": 8.1, "effective_density_of_valence_states_at_300_K_per_cm3": 5.8e+20, "valence_top_at": "zone-boundary point k = (0, 0.5, 0.5)", "distance_to_the_next_valence_band_eV": 0.0}, "ground_state": {"method": "r²SCAN", "program": "dft", "energy_above_hull_meV_per_atom": 0, "magnetic_order": "none"}, "notes_on_the_results": {"notes": ["Two bands meet at the valence top, to within 5 meV.", "With spin–orbit coupling the valence top is at Γ, so the holes' masses may differ from these."]}, "run_times": {"this_property": ["r²SCAN single point with band energies, 6 runs (20 atoms, 24 k-points): from 5 s (bands at 36 k-points) to 23 s (bands at 320 k-points) on 16 vCPUs (AMD EPYC), summing to 1.7 min.", "r²SCAN single point with band energies (20 atoms, 24 k-points, bands at 1 k-point): 6 s on 4 vCPUs (AMD EPYC).", "BoltzTraP2, band interpolation and Boltzmann transport (20 atoms, 7 bands, 638 irreducible k-points): 12 s on 4 vCPUs (AMD EPYC).", "Together these used 28 vCPU-minutes."]}}